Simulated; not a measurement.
{"formula": "Na6I5Cl", "space_group": "C2/m", "property": "Bader charges", "method": {"name": "r²SCAN+rVV10, with Bader's analysis of the density", "program": "our DFT code", "known_error": "In our tests on over 100 crystals, our DFT code's and VASP's mean charges of an element differed by 0.01 e in the median, and by about 0.3 e at most, in perchlorates, where our DFT code's match a calculation with all the electrons."}, "notes": ["A Bader charge is not an oxidation state: in a salt it's usually smaller, and in an alloy it also counts how the atoms share the space.", "Our own script averages the atoms' charges, and gives any maximum of the density on a bond between two like atoms of a non-metal or metalloid to those atoms.", "The values leave out spin–orbit coupling.", "The remaining notes are on the crystal's structure and ground state.", "The gap of a halide in r²SCAN+rVV10 is typically 25 to 35% too narrow, by our tests.", "With spin–orbit coupling a gap in r²SCAN+rVV10 is usually too narrow, so it needn't be nearer the real one than the gap without."], "values": {"mean_charges_e": {"Na": 0.87, "I": -0.86, "Cl": -0.91}, "mean_basin_volumes_Å3": {"Na": 10.1, "I": 54.0, "Cl": 40.0}}, "structure": {"cell": {"a": 7.692, "b": 13.313, "c": 7.677, "beta": 109.52}, "sites": [["Na", "4i", 0.2693, 0, 0.7389], ["Na", "8j", 0.2342, 0.3448, 0.7374], ["I", "2a", 0, 0, 0], ["I", "4g", 0, 0.3309, 0], ["I", "4h", 0, 0.1666, 0.5], ["Cl", "2d", 0, 0.5, 0.5]], "relaxed_in": "r²SCAN+rVV10", "starting_structure": "a calculated one from the Alexandria database"}, "ground_state": {"method": "r²SCAN+rVV10", "program": "our DFT code", "energy_above_hull_meV_per_atom": 19, "magnetic_order": "none"}, "run_times": {"this_property": ["Our DFT code, r²SCAN+rVV10 single point with Bader charges (12 atoms, 5×5×5 k-mesh): 17 s on 16 vCPUs (Intel Xeon)."]}}